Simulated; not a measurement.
{"material": "monolayer α-In₂Se₃ (octahedral In down) on Tl(0001)", "family": "contacts to monolayer semiconductors", "design": {"channel": "octa-down-In2Se3", "contact": "Tl", "face": null}, "system": "monolayer α-In₂Se₃ (octahedral In down) on Tl(0001)", "channel": "α-In₂Se₃ (octahedral In down)", "contact": "Tl", "contact_structure": "hcp", "contact_face": "(0001)", "method": "One unstrained sheet on a slab of the contact, relaxed in r²SCAN+rVV10 by our DFT code, with 0.1 eV of Gaussian smearing, from a structure that the learned potential PET-MAD had chosen and relaxed. The Fermi level and the electrostatic potential are from r²SCAN+rVV10 single points in our DFT code. The work of separation is from r²SCAN+rVV10 single points on the whole and its two parts, in our DFT code. The free sheet's HSE06 band edges, from our DFT code, with corrections for spin–orbit coupling and the k-mesh from r²SCAN+rVV10 in VASP 6.6.1 (our patched build), are placed by the electrostatic potential at the sheet's innermost atoms. The values are the cells' weighted mean. The sheet can shift the work function even of this contact's underside, so that is taken from a single point on each bare slab, with the contact's atoms left in place, in r²SCAN+rVV10 in our DFT code. The change in the vacuum level is counted from that bare underside too, so it includes any change that the sheet makes by moving the contact's top atoms.", "check_against_measurements": {"summary": "Against published spectra of 18 monolayers on clean conductors (such as those of Bruix et al.), hole barriers were 0.20 eV off (root mean square, and 0.64 at worst), and the change from one channel to another 0.13 eV off, while three monolayer transistors' electron barriers (Xing et al. and Liu et al.) were 0.16 to 0.63 eV under the calculated ones. The change from one contact to another is much less sure: in those spectra it was 0.23 eV off, no better than predicting no change (0.20), and in devices, mostly of thicker flakes that were calculated as one sheet, it was 0.34 eV off against 0.42, a gain that rests on one laboratory's series, with only 5 of 14 large calculated changes measured at half their size or more. One more measured contact gave no result, as its relaxation didn't settle. A later comparison, with one spectrum each of MoSSe, WSSe, PtTe₂, phosphorene, arsenene and PbI₂ (such as that of Sakano et al.), was worse: their hole barriers were 0.38 eV off (0.73 for phosphorene), and a change of channel 0.41 eV, against 0.73 for predicting none. Beyond those, only the dichalcogenides of Mo and W, PtSe₂, InSe and GaSe were compared. The other properties, the metallic compounds and most of the other contacts weren't.", "properties": {"electron barrier": {"bar": "missed, with an error of 0.23 eV in a change of contact in spectra, against 0.20 for predicting no change, though it met the bar in devices and, over all the spectra, for a change of channel", "least_change_taken_as_resolved": "0.45 eV"}, "hole barrier": {"bar": "missed, with an error of 0.23 eV in a change of contact in spectra, against 0.20 for predicting no change, though it met the bar in devices and, over all the spectra, for a change of channel", "least_change_taken_as_resolved": "0.45 eV"}}, "failed": {"a barrier's change between two contacts, against spectra": "an error in a change of 0.23 eV, against a bar of 0.40 and 0.20 for predicting no change, though it beat that against devices"}}, "limits": "This is an ideal, clean and static contact to an undoped sheet, unlike a metal that is evaporated straight onto one. The free sheet's edges are moved rigidly, which leaves out the contact's screening of the gap and the mixing of their states. Barriers read from transistors can be far lower. Only pure Fe, Co and Ni have spin, and no charge density wave is looked for, though a contact's free top layer can relax into one. A thin slab's work function and the change in its vacuum level swing with its thickness, and the sheet can settle differently on each slab. Here the two slabs' changes are 0.25 eV apart (7.1% of the work function).", "notes": ["its edges are moved with the potential at its middle, so once carriers enter a band that lies on one side, the barriers can be off by about 0.3 eV"], "definitions": "The electron barrier is the sheet's conduction edge less the Fermi level, and the hole barrier the Fermi level less its valence edge. The spacing is between the two facing planes of atoms. The work of separation parts the two without letting either relax.", "free_sheet": {"structure": "α", "lattice_A": [4.028, 4.028], "ionisation_energy_eV": 6.893, "electron_affinity_eV": 5.355}, "values": {"electron_barrier_eV": null, "hole_barrier_eV": null, "work_function_of_slab_underside_eV": 3.547, "vacuum_level_change_on_adding_sheet_eV": 0.271, "rigid_work_of_separation_J_per_m2": 0.624, "spacing_between_outer_planes_A": 2.892}, "cells": [{"contact_thickness": "4 planes", "contact_strains": [-0.0056, -0.0056], "area_A2": 42.15, "weight": 0.5, "values": {"electron_barrier_eV": null, "hole_barrier_eV": null, "work_function_of_slab_underside_eV": 3.433, "vacuum_level_change_on_adding_sheet_eV": 0.397, "rigid_work_of_separation_J_per_m2": 0.614, "spacing_between_outer_planes_A": 2.918}, "largest_force_eV_per_A": 0.006, "structure_from_learned_potential": {"cell_A": [[0.0, 6.976, 0.0], [-6.042, -3.488, 0.0], [0.0, 0.0, 32.213]], "symbols": ["Se", "In", "Se", "In", "Se", "Se", "In", "Se", "In", "Se", "Se", "In", "Se", "In", "Se", "Tl", "Tl", "Tl", "Tl", "Tl", "Tl", "Tl", "Tl", "Tl", "Tl", "Tl", "Tl", "Tl", "Tl", "Tl", "Tl"], "positions_A": [[-4.117, 0.206, 25.213], [-4.115, 2.531, 23.986], [-4.119, 2.534, 21.447], [-2.113, 1.374, 19.826], [-4.116, 0.205, 18.414], [-0.089, 0.207, 25.203], [-0.09, 2.536, 23.984], [-0.088, 2.539, 21.444], [1.93, 1.373, 19.82], [-0.092, 0.208, 18.46], [-2.102, 3.694, 25.212], [-2.107, 6.019, 23.986], [-2.104, 6.021, 21.446], [-0.091, 4.851, 19.812], [-2.106, 3.691, 18.417], [-0.057, 3.508, 15.498], [-3.067, 1.809, 15.475], [-0.03, 0.024, 15.356], [-3.057, -1.67, 15.489], [-5.035, -1.744, 12.544], [-2.014, 0.0, 12.544], [-5.035, 1.744, 12.544], [-2.014, 3.488, 12.544], [0.0, 3.488, 9.801], [-3.021, 1.744, 9.801], [0.0, 0.0, 9.801], [-3.021, -1.744, 9.801], [-5.035, -1.744, 7.0], [-2.014, 0.0, 7.0], [-5.035, 1.744, 7.0], [-2.014, 3.488, 7.0]]}, "structure_after_dft": {"cell_A": [[0.0, 6.976, 0.0], [-6.042, -3.488, 0.0], [0.0, 0.0, 32.213]], "symbols": ["Se", "In", "Se", "In", "Se", "Se", "In", "Se", "In", "Se", "Se", "In", "Se", "In", "Se", "Tl", "Tl", "Tl", "Tl", "Tl", "Tl", "Tl", "Tl", "Tl", "Tl", "Tl", "Tl", "Tl", "Tl", "Tl", "Tl"], "positions_A": [[-4.118, 0.206, 25.143], [-4.114, 2.53, 23.916], [-4.121, 2.536, 21.379], [-2.115, 1.38, 19.756], [-4.113, 0.209, 18.328], [-0.09, 0.207, 25.133], [-0.09, 2.536, 23.912], [-0.086, 2.535, 21.376], [1.941, 1.378, 19.75], [-0.089, 0.215, 18.379], [-2.103, 3.695, 25.142], [-2.108, 6.019, 23.915], [-2.098, 6.023, 21.378], [-0.088, 4.848, 19.739], [-2.103, 3.696, 18.328], [-0.033, 3.492, 15.46], [-3.056, 1.791, 15.459], [-0.02, 0.018, 15.332], [-3.03, -1.702, 15.456], [-5.035, -1.744, 12.611], [-2.014, 0.0, 12.611], [-5.035, 1.744, 12.611], [-2.014, 3.488, 12.611], [0.0, 3.488, 9.92], [-3.021, 1.744, 9.92], [0.0, 0.0, 9.92], [-3.021, -1.744, 9.92], [-5.035, -1.744, 7.117], [-2.014, 0.0, 7.117], [-5.035, 1.744, 7.117], [-2.014, 3.488, 7.117]]}}, {"contact_thickness": "5 planes", "contact_strains": [-0.0056, -0.0056], "area_A2": 42.15, "weight": 0.5, "values": {"electron_barrier_eV": null, "hole_barrier_eV": null, "work_function_of_slab_underside_eV": 3.661, "vacuum_level_change_on_adding_sheet_eV": 0.146, "rigid_work_of_separation_J_per_m2": 0.634, "spacing_between_outer_planes_A": 2.867}, "largest_force_eV_per_A": 0.016, "structure_from_learned_potential": {"cell_A": [[0.0, 6.976, 0.0], [-6.042, -3.488, 0.0], [0.0, 0.0, 35.024]], "symbols": ["Se", "In", "Se", "In", "Se", "Se", "In", "Se", "In", "Se", "Se", "In", "Se", "In", "Se", "Tl", "Tl", "Tl", "Tl", "Tl", "Tl", "Tl", "Tl", "Tl", "Tl", "Tl", "Tl", "Tl", "Tl", "Tl", "Tl", "Tl", "Tl", "Tl", "Tl"], "positions_A": [[-9.98, 3.54, 28.024], [-9.982, 5.866, 26.8], [-9.983, 5.867, 24.26], [-7.979, 4.71, 22.63], [-9.988, 3.539, 21.229], [-5.953, 3.54, 28.023], [-5.954, 5.866, 26.8], [-5.958, 5.873, 24.26], [-3.938, 4.71, 22.645], [-5.956, 3.544, 21.273], [-7.966, 7.028, 28.023], [-7.969, 9.354, 26.801], [-7.97, 9.36, 24.26], [-5.959, 8.187, 22.633], [-7.976, 7.033, 21.232], [0.003, 3.458, 18.324], [-3.04, 1.763, 18.329], [-0.008, -0.008, 18.178], [-3.001, -1.738, 18.305], [-5.035, -1.744, 15.373], [-2.014, 0.0, 15.373], [-5.035, 1.744, 15.373], [-2.014, 3.488, 15.373], [0.0, 3.488, 12.593], [-3.021, 1.744, 12.593], [0.0, 0.0, 12.593], [-3.021, -1.744, 12.593], [-5.035, -1.744, 9.827], [-2.014, 0.0, 9.827], [-5.035, 1.744, 9.827], [-2.014, 3.488, 9.827], [0.0, 3.488, 7.0], [-3.021, 1.744, 7.0], [0.0, 0.0, 7.0], [-3.021, -1.744, 7.0]]}, "structure_after_dft": {"cell_A": [[0.0, 6.976, 0.0], [-6.042, -3.488, 0.0], [0.0, 0.0, 35.024]], "symbols": ["Se", "In", "Se", "In", "Se", "Se", "In", "Se", "In", "Se", "Se", "In", "Se", "In", "Se", "Tl", "Tl", "Tl", "Tl", "Tl", "Tl", "Tl", "Tl", "Tl", "Tl", "Tl", "Tl", "Tl", "Tl", "Tl", "Tl", "Tl", "Tl", "Tl", "Tl"], "positions_A": [[-9.983, 3.544, 27.994], [-9.979, 5.866, 26.766], [-9.985, 5.872, 24.222], [-7.984, 4.717, 22.594], [-9.983, 3.545, 21.159], [-5.954, 3.543, 27.984], [-5.954, 5.872, 26.765], [-5.954, 5.868, 24.221], [-3.925, 4.717, 22.595], [-5.954, 3.546, 21.222], [-7.968, 7.03, 27.993], [-7.972, 9.355, 26.767], [-7.967, 9.36, 24.223], [-5.956, 8.179, 22.592], [-7.97, 7.034, 21.161], [-0.009, 3.471, 18.344], [-3.031, 1.759, 18.347], [-0.001, -0.001, 18.229], [-3.004, -1.745, 18.335], [-5.035, -1.744, 15.436], [-2.014, 0.0, 15.436], [-5.035, 1.744, 15.436], [-2.014, 3.488, 15.436], [0.0, 3.488, 12.641], [-3.021, 1.744, 12.641], [0.0, 0.0, 12.641], [-3.021, -1.744, 12.641], [-5.035, -1.744, 9.851], [-2.014, 0.0, 9.851], [-5.035, 1.744, 9.851], [-2.014, 3.488, 9.851], [0.0, 3.488, 7.01], [-3.021, 1.744, 7.01], [0.0, 0.0, 7.01], [-3.021, -1.744, 7.01]]}}], "notes_on_the_results": {"why_null": "Values of electron_barrier_eV and hole_barrier_eV that aren't known to be sound are left out.", "notes": ["the sheet is polar, so its ionisation energy and affinity are those of the side that faces the contact; on the free sheet's far side the vacuum level differs from that side's by −1.36 eV, in r²SCAN+rVV10"]}, "run_times": ["starting structure from the learned potential PET-MAD, 2 runs (31 to 35 atoms): 20 s each on 16 vCPUs (AMD EPYC).", "r²SCAN+rVV10 relaxation in our DFT code, 2 runs (31 to 35 atoms): 143 to 313 s each on 16 vCPUs (AMD EPYC).", "r²SCAN+rVV10 single point in our DFT code, 2 runs (31 to 35 atoms): 178 to 239 s each on 16 vCPUs (AMD EPYC, Intel Xeon).", "r²SCAN+rVV10 single points on the whole and its two parts in our DFT code, 2 runs (31 to 35 atoms): 48 to 188 s each on 16 vCPUs (AMD EPYC, Intel Xeon).", "single point in r²SCAN+rVV10, in our DFT code, 2 runs (16 to 20 atoms): 33 to 56 s each on 8 vCPUs (AMD EPYC)."]}